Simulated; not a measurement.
{"formula": "CaCuScS3", "space_group": "Pnma", "property": "Bader charges", "method": {"name": "r²SCAN, with Bader's analysis of the density", "program": "our DFT code", "known_error": "In our tests on over 100 crystals, our DFT code's and VASP's mean charges of an element differed by 0.01 e in the median, and by about 0.3 e at most, in perchlorates, where our DFT code's match a calculation with all the electrons."}, "notes": ["Sites are numbered by element in the order of the structure's list, and are given only where an element's atoms differ by 0.05 e or more.", "A Bader charge is not an oxidation state: in a salt it's usually smaller, and in an alloy it also counts how the atoms share the space.", "Our own script averages the atoms' charges, and gives any maximum of the density on a bond between two like atoms of a non-metal or metalloid to those atoms.", "The remaining notes are on the crystal's structure and ground state.", "r²SCAN puts Cu's and Ag's filled d levels too high, so such a compound's gap is typically 0.6 to 1.1 eV too narrow, and can close."], "structure": {"cell": {"a": 9.774, "b": 3.739, "c": 12.474}, "sites": [["Ca", "4c", 0.2269, 0.25, 0.0025], ["Cu", "4c", 0.2658, 0.25, 0.7259], ["Sc", "4c", 0.4811, 0.25, 0.2446], ["S", "4c", 0.0845, 0.25, 0.6117], ["S", "4c", 0.2346, 0.25, 0.3338], ["S", "4c", 0.4538, 0.25, 0.6171]], "relaxed_in": "r²SCAN", "starting_structure": "a calculated one from the Open Quantum Materials Database"}, "values": {"mean_charges_e": {"Ca": 1.54, "Cu": 0.41, "Sc": 1.85, "S": -1.27}, "charges_of_unlike_sites_e": {"S1": -1.25, "S2": -1.26, "S3": -1.3}, "mean_basin_volumes_Å3": {"Ca": 13.4, "Cu": 12.3, "Sc": 10.1, "S": 26.0}}, "ground_state": {"method": "r²SCAN", "program": "our DFT code", "energy_above_hull_meV_per_atom": 0, "magnetic_order": "none"}, "run_times": {"this_property": ["Our DFT code, r²SCAN single point with Bader charges (24 atoms, 84 k-points): 18 s on 16 vCPUs (AMD EPYC)."]}}